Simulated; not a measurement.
{"formula": "MoAlSb", "space_group": "I4mm", "property": "Bader charges", "method": {"name": "r²SCAN, with Bader's analysis of the density", "program": "our DFT code", "known_error": "In our tests on over 100 crystals, our DFT code's and VASP's mean charges of an element differed by 0.01 e in the median, and by about 0.3 e at most, in perchlorates, where our DFT code's match a calculation with all the electrons."}, "notes": ["A Bader charge is not an oxidation state: in a salt it's usually smaller, and in an alloy it also counts how the atoms share the space.", "Our own script averages the atoms' charges, and gives any maximum of the density on a bond between two like atoms of a non-metal or metalloid to those atoms.", "Electrons between the atoms, as in an electride, count as an atom's unless the density has a maximum there.", "The values leave out spin–orbit coupling."], "values": {"mean_charges_e": {"Mo": -0.5, "Al": 1.18, "Sb": -0.68}, "mean_basin_volumes_Å3": {"Mo": 19.5, "Al": 9.6, "Sb": 22.1}}, "structure": {"cell": {"a": 3.453, "c": 8.577}, "sites": [["Mo", "2a", 0, 0, 0], ["Al", "2a", 0, 0, 0.3419], ["Sb", "2a", 0, 0, 0.6636]], "relaxed_in": "r²SCAN", "starting_structure": "a calculated one from the Alexandria database"}, "ground_state": {"method": "r²SCAN", "program": "our DFT code", "energy_above_hull_meV_per_atom": 87, "magnetic_order": "none"}, "run_times": {"this_property": ["Our DFT code, r²SCAN single point with Bader charges (3 atoms, 4,000 k-points): 15 s on 4 vCPUs (AMD EPYC)."]}}